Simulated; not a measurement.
{"formula": "Mg3Zr2", "space_group": "R-3m", "property": "relaxed structure and formation energy", "method": {"name": "r²SCAN", "program": "dft", "known_error": "On alloys and other crystals with few anions or none in our tests, it missed measured formation enthalpies by 0.05 eV per atom and volumes by 1.5% on average. Its competing phases and elements may have used any of our builds. Put on one zero, their energies agreed within 0.13 meV per atom in nine of ten, but about one magnetic run in fifty ended in another state."}, "notes": ["A learned potential took the relaxation's first steps, and DFT finished it. No distortion of lower symmetry was looked for, except any that an order of spins or orbitals brings, so the crystal may be unstable against one.", "The hull is built from a list of measured and predicted phases of these elements, in the same method. Most of those were relaxed by a learned potential and then loosely by DFT, which in a few left the potential's cell as it was.", "In our tests the cohesive energies of 22 transition metals missed by 0.4 eV per atom on average, and a compound carries its elements' errors in proportion.", "The states at the Fermi level are averaged over about 0.1 eV.", "A label such as Mg1 counts that element's sites, in the structure's order.", "The formation energy is relative to hcp Mg and ω-Zr (lower in r²SCAN than its usual form)."], "values": {"formation_energy_eV_per_atom": 0.063, "energy_above_hull_meV_per_atom": 81, "cohesive_energy_eV_per_atom": 3.24, "band_gap_eV": 0.0, "states_at_fermi_level_per_eV_per_atom": 0.53, "unenhanced_sommerfeld_coefficient_mJ_per_K2_per_mol_of_atoms": 1.25, "density_g_per_cm3": 3.78, "volume_Å3_per_atom": 22.44, "magnetic_order": "none", "dimensions_of_bonding": 3, "is_polar": false, "nearest_neighbours_Å": {"Mg–Mg": 3.09, "Zr–Zr": 3.09}, "neighbours": {"Mg1": "6 Mg at 3.09 Å and 6 Zr at 3.28 Å [cuboctahedron]", "Mg2": "9 Mg (6 at 3.09 and 3 at 3.20 Å) and 3 Zr at 3.25 Å [cuboctahedron]", "Zr": "6 Zr at 3.09 Å and 6 Mg (3 at 3.25 and 3 at 3.28 Å) [cuboctahedron]"}, "lowest_mixture_of_other_formulas": [{"formula": "MgZr", "space_group": "P4/nmm", "share_of_atoms": 0.8, "formation_energy_eV_per_atom": -0.023, "structure_is_from": "OQMD"}, {"formula": "Mg", "share_of_atoms": 0.2}], "energy_above_that_mixture_meV_per_atom": 81}, "structure": {"cell": {"a": 3.088, "c": 40.771}, "sites": [["Mg", "3a", 0, 0, 0], ["Mg", "6c", 0, 0, 0.1993], ["Zr", "6c", 0, 0, 0.4008]], "relaxed_in": "r²SCAN", "before_relaxation": {"source": "a calculated one from the Alexandria database", "space_group": "R-3m", "cell": {"a": 3.093, "c": 40.749}, "sites": [["Mg", "3a", 0, 0, 0], ["Mg", "6c", 0, 0, 0.2], ["Zr", "6c", 0, 0, 0.4007]]}}, "notes_on_the_results": {"notes": ["Another structure of this formula, one from Alexandria in space group R-3m too but with its atoms arranged differently, lies 27 meV per atom below the crystal. That structure has a formation energy of 0.036 eV per atom and 23.4 Å³ per atom, and is listed with 5 atoms in its primitive cell. On its own mesh of k-points, that structure's gap is zero in r²SCAN.", "No lower state came from starting with parallel or opposed spins."]}, "run_times": {"relaxation_and_ground_state": ["The learned potential PET-MAD, first guess at the structure, which DFT may not use (5 atoms): 6 s on 4 vCPUs (AMD EPYC).", "r²SCAN single point, 11 runs: from 3 s (5 atoms, 361 k-points, light settings) to 6 s (10 atoms, 169 k-points, spin-polarised, light settings) on 4 vCPUs (AMD EPYC), summing to 46 s.", "r²SCAN single point, 3 runs (10 atoms, spin-polarised, light settings): from 8 s (200 k-points) to 10 s (196 k-points) on 16 vCPUs (Intel Xeon), summing to 26 s.", "r²SCAN relaxation (5 atoms, 361 k-points, 5 steps): 5 s on 4 vCPUs (AMD EPYC).", "r²SCAN single point with band energies (5 atoms, 400 k-points, bands at 196 k-points): 7 s on 4 vCPUs (AMD EPYC).", "Together these used 11 vCPU-minutes."]}}